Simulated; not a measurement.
{"formula": "AgTe3", "space_group": "I4/mmm", "property": "plasma frequency and Fermi velocity", "method": {"name": "r²SCAN+rVV10", "program": "The DFT code and BoltzTraP2 26.3.1", "known_error": "In our tests on 28 metals, its plasma frequencies missed the measured ones by 13% in the median and were mostly too high, most of all in the magnets Fe and FeSn, at 1.7 and 2.6 times the measured."}, "notes": ["BoltzTraP2 interpolated the bands from 2155 irreducible k-points. The sums over the Fermi surface are at 300 K, without spin–orbit coupling. The plasma frequency is Drude's, unscreened. All electrons are taken to have one mean free path λ, which isn't calculated. Correlations that make electrons heavier are left out."], "caution": "The crystal's structure or ground state is in some doubt; see the notes after the results.", "values": {"plasma_frequency_eV": 6.33, "rms_fermi_velocity_1e5_m_per_s": 9.99, "resistivity_times_mean_free_path_1e-16_ohm_m2": 14.3, "lowest_plasma_frequency_eV": 3.59, "highest_plasma_frequency_eV": 7.33, "resistivity_times_mean_free_path_along_best_axis_1e-16_ohm_m2": 11.3, "resistivity_times_mean_free_path_along_worst_axis_1e-16_ohm_m2": 30.6}, "structure": {"cell": {"a": 4.359, "c": 11.896}, "sites": [["Ag", "2a", 0, 0, 0], ["Te", "2b", 0, 0, 0.5], ["Te", "4e", 0, 0, 0.2465]], "relaxed_in": "r²SCAN+rVV10", "starting_structure": "a calculated one from the Alexandria database"}, "ground_state": {"method": "r²SCAN+rVV10", "program": "dft", "energy_above_hull_meV_per_atom": 38, "magnetic_order": "none"}, "notes_on_the_results": {"notes": ["The plasma frequency is 7.33 eV in the ab plane and 3.59 along c, with a root mean square of 6.33. On their own k-mesh, these sums have 0.43 states per eV and atom at the Fermi level.", "The resistivity times λ is 11.3 × 10⁻¹⁶ Ω m² in the ab plane and 30.6 along c, with a harmonic mean of 14.3.", "The remaining notes are on the crystal's structure and ground state.", "The crystal's relaxation began in space group Immm with 4 atoms in the primitive cell, and ended within 0.03 Å of the higher symmetry of space group I4/mmm.", "Another structure of this formula, one from the Materials Project in space group Im-3m, lies 28 meV per atom below the crystal."]}, "run_times": {"this_property": ["r²SCAN+rVV10 single point with band energies (4 atoms, 392 k-points, bands at 143 k-points): 20 s on 4 vCPUs (Intel Xeon).", "r²SCAN+rVV10 single point with band energies, 6 runs (4 atoms, 392 k-points): from 8 s (bands at 320 k-points) to 29 s (bands at 2,155 k-points) on 16 vCPUs (Intel Xeon), summing to 86 s.", "BoltzTraP2, band interpolation and Boltzmann transport, 4 runs (4 atoms, 4 bands): from 10 s (787 irreducible k-points) to 32 s (2,155 irreducible k-points) on 4 vCPUs (AMD EPYC), summing to 68 s.", "Together these used 29 vCPU-minutes."]}}